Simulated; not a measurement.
{"formula": "YbPdF4", "space_group": "I4/mcm", "property": "orbital make-up of the electronic states", "method": {"name": "r²SCAN, with Löwdin's projections of the states", "program": "our DFT code", "known_error": "In our tests on 61 crystals, our DFT code and VASP agreed within 0.05 eV on a centre and 1 point on a share nine times in ten, but another choice of orbitals often changes a share by 10 to 60% of itself, and typically moves a centre by 0.1 eV, or by 0.3 for an early metal's d and 0.7 for a metal's p."}, "notes": ["Our DFT code projects the states on free atoms' orbitals, made orthogonal by Löwdin's method, and our own script averages over energy, so counts and shares are approximate.", "The values leave out spin–orbit coupling.", "The remaining notes are on the crystal's structure and ground state.", "r²SCAN binds trivalent Yb too weakly, by about 0.6 eV for each Yb atom beyond its usual error, and divalent YbCl₂ by 0.4, in our tests against measurement. It also puts Yb's filled 4f levels too high, which narrows the gap of a compound of divalent Yb or closes it.", "Beside the open 4f shell of trivalent Ce, Eu or Yb, the gap in r²SCAN usually opens at the 4f levels, and was 4 to 8 times too narrow in our tests on five oxides.", "r²SCAN can choose the wrong magnetic order, or give one to a crystal that really has none."], "caution": "The crystal's structure or ground state is in some doubt; see the notes after the results.", "structure": {"cell": {"a": 5.32, "c": 11.564}, "sites": [["Yb", "4a", 0, 0, 0.25], ["Pd", "4d", 0, 0.5, 0], ["F", "16l", 0.1891, 0.6891, 0.147]], "relaxed_in": "r²SCAN", "starting_structure": "a calculated one from the Open Quantum Materials Database"}, "values": {"filled_shells": null, "shares_of_the_band_edges_percent": null}, "ground_state": {"method": "r²SCAN", "program": "our DFT code", "energy_above_hull_meV_per_atom": 132, "magnetic_order": "antiferromagnetic", "kind_of_order_is_decided_in_this_method": false}, "notes_on_the_results": {"notes": ["A run for this analysis departs from the ground state's: a moment differs by 1.85 μB. So one of the two isn't converged, or they are in different states. For that reason its figures, which follow, don't count as the crystal's values. Filled states per atom, of the shells that this analysis covers, with their centre, and in brackets their mean energies around the 10% and the 90% mark: Yb 5d, 0.9 electrons at −5.97 eV (−6.78 to −3.83); Yb 4f, 13.1 electrons at −1.75 eV (−2.43 to −0.98); Pd 4d, 8.9 electrons at −1.01 eV (−3.63 to −0.34); F 2p, 5.6 electrons at −5.25 eV (−6.50 to −3.82). Energies are from the valence-band top, and states are counted down to −12 eV. A shell may have gaps between its marks, and a little weight in a distant band can pull either one far out. The d shell of Yb is wide enough to take in part of its neighbours' states, so its count can be too high.", "A run for this analysis departs from the ground state's: a moment differs by 1.85 μB. So one of the two isn't converged, or they are in different states. For that reason its figures, which follow, don't count as the crystal's values. States within 0.3 eV of the valence-band top: 77% Pd 4d, 12% Yb 4f, 5% F 2p, 1% Yb 5d and 5% in other orbitals. The highest filled state itself is 90% Pd 4d, 4% F 2p, 1% Yb 5d and 5% in other orbitals. States within 0.3 eV of the conduction-band bottom: 83% Yb 4f, 12% Pd 4d and 4% F 2p. The lowest empty state itself is 94% Yb 4f, 3% F 2p and 2% Pd 4d. The analysis covers only Yb 5d, Yb 4f, Pd 4d and F 2p, so any other shell, such as the s of Yb and Pd, counts among the other orbitals, however large its part.", "The remaining notes are on the crystal's structure and ground state.", "The magnetic order is undecided, since the lowest states are too close to rank with confidence.", "The ground state's band edges weren't searched for again with spin–orbit coupling, so its gap with that may be too wide."]}, "run_times": {"this_property": ["Our DFT code, r²SCAN single point with density of states, 2 runs (24 atoms, 605-point k-mesh for the density of states, spin-polarised): 2.9 min (147 k-points) and 5.6 min (500 k-points) on 16 vCPUs (Intel Xeon)."]}}